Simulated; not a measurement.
{"formula": "Y2MgTe4", "space_group": "C2/m", "property": "effective masses", "method": {"name": "r²SCAN+rVV10 without spin–orbit coupling or phonons, as the bare bands' conductivity masses, averaged over each edge's carriers at 300 K", "program": "The DFT code and BoltzTraP2 26.3.1", "known_error": "In our tests against HSE06 with spin–orbit coupling, r²SCAN's mean masses were 8% off for the electrons of 12 semiconductors and 13% off for the holes of nine, which were mostly too light."}, "notes": ["A carrier's mass is the harmonic mean over directions.", "The distance to the next band is the least at one k-point, among the states within 0.1 eV of the edge.", "Spin–orbit coupling on its heavy atoms can change the masses markedly.", "Coordinates of k are in the reciprocal axes of the conventional cell.", "The remaining notes are on the crystal's structure and ground state.", "The gap in r²SCAN+rVV10 is typically 20 to 30% too narrow, by our tests.", "With spin–orbit coupling a gap in r²SCAN+rVV10 is usually too narrow, so it needn't be nearer the real one than the gap without."], "values": {"electron_mass_mₑ": 0.55, "electron_masses_by_direction_mₑ": {"along b": 0.38, "at 4° from c": 0.43, "at 4° from the normal to the bc plane": 2.1}, "electron_density_of_states_mass_mₑ": 1.3, "effective_density_of_conduction_states_at_300_K_per_cm3": 3.6e+19, "conduction_bottom_at": "near k = (1, 0.49, −0.5)", "distance_to_the_next_conduction_band_eV": 0.08, "hole_mass_mₑ": 0.57, "hole_masses_by_direction_mₑ": {"along a": 0.36, "normal to the ab plane": 0.64, "along b": 1.1}, "hole_density_of_states_mass_mₑ": 0.82, "effective_density_of_valence_states_at_300_K_per_cm3": 1.9e+19, "valence_top_at": "Γ", "distance_to_the_next_valence_band_eV": 0.0}, "structure": {"cell": {"a": 15.713, "b": 4.3, "c": 7.508, "beta": 118.04}, "sites": [["Y", "4i", 0.2622, 0, 0.2751], ["Mg", "2a", 0, 0, 0], ["Te", "4i", 0.1145, 0, 0.4374], ["Te", "4i", 0.3733, 0, 0.0292]], "relaxed_in": "r²SCAN+rVV10", "starting_structure": "a calculated one from the Alexandria database"}, "ground_state": {"method": "r²SCAN+rVV10", "program": "dft", "energy_above_hull_meV_per_atom": 14, "magnetic_order": "none"}, "run_times": {"this_property": ["r²SCAN+rVV10 single point with band energies, 3 runs (7 atoms, 48 k-points): from 7 s (bands at 1 k-point) to 15 s (bands at 72 k-points) on 4 vCPUs (AMD EPYC), summing to 31 s.", "r²SCAN+rVV10 single point with band energies, 4 runs (7 atoms, 48 k-points): from 9 s (bands at 290 k-points) to 14 s (bands at 320 k-points) on 16 vCPUs (AMD EPYC), summing to 45 s.", "BoltzTraP2, band interpolation and Boltzmann transport (7 atoms, 5 bands, 602 irreducible k-points): 31 s on 4 vCPUs (AMD EPYC).", "Together these used 16 vCPU-minutes."]}}